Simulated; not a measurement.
{"formula": "BaTeO3", "space_group": "P2_1/c", "property": "infrared spectrum", "method": {"name": "r²SCAN, from the harmonic vibrations at Γ and the Born charges", "program": "dft", "known_error": "In our tests of r²SCAN on 200 measured infrared and Raman lines of 41 crystals, half of the frequencies were within 1.6% and nine in ten within 7%, soft ones worst, but no intensity was compared with a measurement."}, "notes": ["By symmetry, the optical modes are 15Ag + 15Bg, seen in Raman spectra alone; and 14Au + 13Bu, seen in infrared spectra alone.", "Only a few kinds of bond are examined in naming a mode's motion, so it may also stretch others.", "The lines are at their harmonic, transverse frequencies. Stability away from Γ wasn't calculated. Intensities are areas, averaged over directions and for a mole of the formula as it's written. A relative one has the largest as 100, and is null where symmetry forbids the line. Brackets give the direction of the field that is absorbed. Only the main shares of the kinetic energy are given.", "The values leave out spin–orbit coupling.", "The remaining notes are on the crystal's structure and ground state.", "The gap in r²SCAN is typically 20 to 30% too narrow, by our tests."], "structure": {"cell": {"a": 7.158, "b": 7.575, "c": 9.009, "beta": 126.49}, "sites": [["Ba", "4e", 0.1416, 0.1344, 0.3697], ["Te", "4e", 0.367, 0.6689, 0.6061], ["O", "4e", 0.1021, 0.6863, 0.9868], ["O", "4e", 0.228, 0.0228, 0.9471], ["O", "4e", 0.3859, 0.5958, 0.8125]], "relaxed_in": "r²SCAN", "starting_structure": "a calculated one from the Alexandria database"}, "values": {"infrared_active_lines": 27, "strongest_line_cm-1": 690, "its_intensity_km_per_mol": 654, "total_intensity_km_per_mol": 2500, "highest_polar_longitudinal_frequency_cm-1": 789, "lines": [{"frequency_cm-1": 46, "symmetry": "Bg", "relative_intensity": null, "raman_active": true, "kinetic_energy": "Ba 46%, Te 39%"}, {"frequency_cm-1": 49, "symmetry": "Ag", "relative_intensity": null, "raman_active": true, "kinetic_energy": "Te 44%, O 30%, Ba 26%", "motion": "shifts TeO₃ groups"}, {"frequency_cm-1": 63, "symmetry": "Bg", "relative_intensity": null, "raman_active": true, "kinetic_energy": "Te 51%, O 45%", "motion": "shifts TeO₃ groups"}, {"frequency_cm-1": 64, "symmetry": "Au (∥ b)", "relative_intensity": 0, "raman_active": false, "kinetic_energy": "Ba 79%"}, {"frequency_cm-1": 66, "symmetry": "Ag", "relative_intensity": null, "raman_active": true, "kinetic_energy": "Ba 48%, Te 39%"}, {"frequency_cm-1": 67, "symmetry": "Au (∥ b)", "relative_intensity": 0, "raman_active": false, "kinetic_energy": "Ba 48%, Te 39%"}, {"frequency_cm-1": 73, "symmetry": "Bg", "relative_intensity": null, "raman_active": true, "kinetic_energy": "Ba 46%, Te 37%, O 17%"}, {"frequency_cm-1": 77, "symmetry": "Au (∥ b)", "relative_intensity": 3, "raman_active": false, "kinetic_energy": "Te 47%, O 44%", "motion": "shifts TeO₃ groups"}, {"frequency_cm-1": 77, "symmetry": "Bu (⊥ b)", "relative_intensity": 1, "raman_active": false, "kinetic_energy": "Te 61%, Ba 21%, O 17%", "motion": "shifts TeO₃ groups"}, {"frequency_cm-1": 77, "symmetry": "Ag", "relative_intensity": null, "raman_active": true, "kinetic_energy": "Ba 66%, Te 21%"}, {"frequency_cm-1": 87, "symmetry": "Bu (⊥ b)", "relative_intensity": 7, "raman_active": false, "kinetic_energy": "O 50%, Ba 45%"}, {"frequency_cm-1": 94, "symmetry": "Ag", "relative_intensity": null, "raman_active": true, "kinetic_energy": "Ba 50%, Te 39%"}, {"frequency_cm-1": 98, "symmetry": "Bg", "relative_intensity": null, "raman_active": true, "kinetic_energy": "Ba 57%, O 23%, Te 20%"}, {"frequency_cm-1": 111, "symmetry": "Ag", "relative_intensity": null, "raman_active": true, "kinetic_energy": "Ba 49%, Te 28%, O 23%"}, {"frequency_cm-1": 116, "symmetry": "Bu (⊥ b)", "relative_intensity": 8, "raman_active": false, "kinetic_energy": "Ba 46%, Te 35%, O 19%"}, {"frequency_cm-1": 117, "symmetry": "Au (∥ b)", "relative_intensity": 0, "raman_active": false, "kinetic_energy": "Ba 42%, Te 34%, O 24%"}, {"frequency_cm-1": 122, "symmetry": "Ag", "relative_intensity": null, "raman_active": true, "kinetic_energy": "Ba 40%, Te 38%, O 22%"}, {"frequency_cm-1": 123, "symmetry": "Au (∥ b)", "relative_intensity": 6, "raman_active": false, "kinetic_energy": "Ba 47%, Te 39%"}, {"frequency_cm-1": 126, "symmetry": "Bg", "relative_intensity": null, "raman_active": true, "kinetic_energy": "Ba 42%, O 39%, Te 20%"}, {"frequency_cm-1": 138, "symmetry": "Bu (⊥ b)", "relative_intensity": 14, "raman_active": false, "kinetic_energy": "Ba 57%, Te 28%"}, {"frequency_cm-1": 142, "symmetry": "Bg", "relative_intensity": null, "raman_active": true, "kinetic_energy": "Ba 64%, Te 26%"}, {"frequency_cm-1": 147, "symmetry": "Bg", "relative_intensity": null, "raman_active": true, "kinetic_energy": "O 47%, Te 28%, Ba 25%"}, {"frequency_cm-1": 149, "symmetry": "Ag", "relative_intensity": null, "raman_active": true, "kinetic_energy": "O 69%, Te 26%", "motion": "turns TeO₃ groups"}, {"frequency_cm-1": 150, "symmetry": "Bu (⊥ b)", "relative_intensity": 0, "raman_active": false, "kinetic_energy": "O 63%, Ba 20%, Te 16%", "motion": "turns TeO₃ groups"}, {"frequency_cm-1": 157, "symmetry": "Au (∥ b)", "relative_intensity": 1, "raman_active": false, "kinetic_energy": "O 78%, Ba 16%", "motion": "turns TeO₃ groups"}, {"frequency_cm-1": 164, "symmetry": "Bg", "relative_intensity": null, "raman_active": true, "kinetic_energy": "O 70%, Te 19%", "motion": "turns TeO₃ groups"}, {"frequency_cm-1": 164, "symmetry": "Bu (⊥ b)", "relative_intensity": 4, "raman_active": false, "kinetic_energy": "O 76%, Ba 20%", "motion": "turns TeO₃ groups"}, {"frequency_cm-1": 169, "symmetry": "Ag", "relative_intensity": null, "raman_active": true, "kinetic_energy": "O 80%", "motion": "turns TeO₃ groups"}, {"frequency_cm-1": 170, "symmetry": "Au (∥ b)", "relative_intensity": 0, "raman_active": false, "kinetic_energy": "O 73%, Te 26%", "motion": "turns TeO₃ groups"}, {"frequency_cm-1": 176, "symmetry": "Au (∥ b)", "relative_intensity": 15, "raman_active": false, "kinetic_energy": "O 80%, Ba 15%", "motion": "turns TeO₃ groups"}, {"frequency_cm-1": 192, "symmetry": "Bg", "relative_intensity": null, "raman_active": true, "kinetic_energy": "O 93%", "motion": "turns TeO₃ groups"}, {"frequency_cm-1": 197, "symmetry": "Ag", "relative_intensity": null, "raman_active": true, "kinetic_energy": "O 93%", "motion": "turns TeO₃ groups"}, {"frequency_cm-1": 207, "symmetry": "Bu (⊥ b)", "relative_intensity": 8, "raman_active": false, "kinetic_energy": "O 87%", "motion": "turns TeO₃ groups"}, {"frequency_cm-1": 282, "symmetry": "Au (∥ b)", "relative_intensity": 11, "raman_active": false, "kinetic_energy": "O 92%", "motion": "bends TeO₃ groups"}, {"frequency_cm-1": 286, "symmetry": "Ag", "relative_intensity": null, "raman_active": true, "kinetic_energy": "O 96%", "motion": "bends TeO₃ groups"}, {"frequency_cm-1": 294, "symmetry": "Bg", "relative_intensity": null, "raman_active": true, "kinetic_energy": "O 95%", "motion": "bends TeO₃ groups"}, {"frequency_cm-1": 301, "symmetry": "Bu (⊥ b)", "relative_intensity": 11, "raman_active": false, "kinetic_energy": "O 92%", "motion": "bends TeO₃ groups"}, {"frequency_cm-1": 319, "symmetry": "Ag", "relative_intensity": null, "raman_active": true, "kinetic_energy": "O 93%", "motion": "bends TeO₃ groups"}, {"frequency_cm-1": 332, "symmetry": "Bu (⊥ b)", "relative_intensity": 25, "raman_active": false, "kinetic_energy": "O 88%", "motion": "bends TeO₃ groups"}, {"frequency_cm-1": 337, "symmetry": "Au (∥ b)", "relative_intensity": 0, "raman_active": false, "kinetic_energy": "O 90%", "motion": "bends TeO₃ groups"}, {"frequency_cm-1": 344, "symmetry": "Bg", "relative_intensity": null, "raman_active": true, "kinetic_energy": "O 93%", "motion": "bends TeO₃ groups"}, {"frequency_cm-1": 352, "symmetry": "Bu (⊥ b)", "relative_intensity": 11, "raman_active": false, "kinetic_energy": "O 94%", "motion": "bends TeO₃ groups"}, {"frequency_cm-1": 365, "symmetry": "Au (∥ b)", "relative_intensity": 5, "raman_active": false, "kinetic_energy": "O 96%", "motion": "bends TeO₃ groups"}, {"frequency_cm-1": 365, "symmetry": "Ag", "relative_intensity": null, "raman_active": true, "kinetic_energy": "O 88%", "motion": "bends TeO₃ groups"}, {"frequency_cm-1": 369, "symmetry": "Bg", "relative_intensity": null, "raman_active": true, "kinetic_energy": "O 87%", "motion": "bends TeO₃ groups"}, {"frequency_cm-1": 665, "symmetry": "Au (∥ b)", "relative_intensity": 76, "raman_active": false, "kinetic_energy": "O 87%", "motion": "stretches Te–O antisymmetrically"}, {"frequency_cm-1": 668, "symmetry": "Bu (⊥ b)", "relative_intensity": 42, "raman_active": false, "kinetic_energy": "O 87%", "motion": "stretches Te–O antisymmetrically"}, {"frequency_cm-1": 678, "symmetry": "Ag", "relative_intensity": null, "raman_active": true, "kinetic_energy": "O 88%", "motion": "stretches Te–O antisymmetrically"}, {"frequency_cm-1": 690, "symmetry": "Bu (⊥ b)", "relative_intensity": 100, "raman_active": false, "kinetic_energy": "O 88%", "motion": "stretches Te–O antisymmetrically"}, {"frequency_cm-1": 697, "symmetry": "Bg", "relative_intensity": null, "raman_active": true, "kinetic_energy": "O 88%", "motion": "stretches Te–O antisymmetrically"}, {"frequency_cm-1": 702, "symmetry": "Ag", "relative_intensity": null, "raman_active": true, "kinetic_energy": "O 88%", "motion": "stretches Te–O antisymmetrically"}, {"frequency_cm-1": 712, "symmetry": "Au (∥ b)", "relative_intensity": 2, "raman_active": false, "kinetic_energy": "O 88%", "motion": "stretches Te–O antisymmetrically"}, {"frequency_cm-1": 722, "symmetry": "Bg", "relative_intensity": null, "raman_active": true, "kinetic_energy": "O 88%", "motion": "stretches Te–O antisymmetrically"}, {"frequency_cm-1": 753, "symmetry": "Ag", "relative_intensity": null, "raman_active": true, "kinetic_energy": "O 93%", "motion": "stretches Te–O symmetrically"}, {"frequency_cm-1": 761, "symmetry": "Bu (⊥ b)", "relative_intensity": 12, "raman_active": false, "kinetic_energy": "O 92%", "motion": "stretches Te–O"}, {"frequency_cm-1": 762, "symmetry": "Bg", "relative_intensity": null, "raman_active": true, "kinetic_energy": "O 92%", "motion": "stretches Te–O"}, {"frequency_cm-1": 765, "symmetry": "Au (∥ b)", "relative_intensity": 19, "raman_active": false, "kinetic_energy": "O 93%", "motion": "stretches Te–O symmetrically"}]}, "ground_state": {"method": "r²SCAN", "program": "dft", "energy_above_hull_meV_per_atom": 7, "magnetic_order": "none"}, "notes_on_the_results": {"notes": ["The Born charges, as means over directions and each element's atoms, are 2.78 for Ba, 2.72 for Te and −1.83 for O. A line's dipole needn't follow from the mean Born charges, since their principal values run from 1.86 to 3.40 for Te and from −2.97 to −1.09 for O.", "The remaining notes are on the crystal's structure and ground state.", "The crystal lies 7 meV per atom above another structure of this formula, a measured one (COD 1524714) in space group P2_1/m."]}, "run_times": {"this_property": ["r²SCAN DFPT Γ-point phonons, permittivity and Born charges with their ground state (20 atoms, 24 k-points, further k-points of its own for the field's response): 52 s on 16 vCPUs (Intel Xeon)."]}}